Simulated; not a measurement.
{"formula": "Mg6PdBi3", "space_group": "P2_1/m", "property": "plasma frequency and Fermi velocity", "method": {"name": "r²SCAN+rVV10", "program": "The DFT code and BoltzTraP2 26.3.1", "known_error": "In our tests on 28 metals, its plasma frequencies missed the measured ones by 13% in the median and were mostly too high, most of all in the magnets Fe and FeSn, at 1.7 and 2.6 times the measured."}, "notes": ["BoltzTraP2 interpolated the bands from 819 irreducible k-points. The sums over the Fermi surface are at 300 K, without spin–orbit coupling. The plasma frequency is Drude's, unscreened. All electrons are taken to have one mean free path λ, which isn't calculated. Correlations that make electrons heavier are left out."], "caution": "Some of these results are doubtful; see the notes after them.", "structure": {"cell": {"a": 9.745, "b": 4.478, "c": 12.404, "beta": 108.35}, "sites": [["Mg", "2e", 0.0666, 0.25, 0.4472], ["Mg", "2e", 0.1384, 0.25, 0.7004], ["Mg", "2e", 0.3795, 0.25, 0.5796], ["Mg", "2e", 0.6353, 0.25, 0.1942], ["Mg", "2e", 0.7254, 0.25, 0.6082], ["Mg", "2e", 0.8944, 0.25, 0.0541], ["Pd", "2e", 0.7835, 0.25, 0.4112], ["Bi", "2e", 0.4264, 0.25, 0.3193], ["Bi", "2e", 0.5676, 0.25, 0.938], ["Bi", "2e", 0.9406, 0.25, 0.8311]], "relaxed_in": "r²SCAN+rVV10", "starting_structure": "a calculated one from the Alexandria database"}, "values": {"plasma_frequency_eV": 2.27, "rms_fermi_velocity_1e5_m_per_s": 5.13, "resistivity_times_mean_free_path_1e-16_ohm_m2": 58.1, "lowest_plasma_frequency_eV": 0.75, "highest_plasma_frequency_eV": 3.7, "resistivity_times_mean_free_path_along_best_axis_1e-16_ohm_m2": 24.1, "resistivity_times_mean_free_path_along_worst_axis_1e-16_ohm_m2": 344}, "ground_state": {"method": "r²SCAN+rVV10", "program": "dft", "energy_above_hull_meV_per_atom": 141, "magnetic_order": "none"}, "notes_on_the_results": {"notes": ["The plasma frequency is 3.70 eV along b, 1.07 at 5° from [10−1] and 0.75 at 19° from [101], with a root mean square of 2.27. On their own k-mesh, these sums have 0.19 states per eV and atom at the Fermi level.", "The resistivity times λ is 24.1 × 10⁻¹⁶ Ω m² along b, 138 at 9° from [10−1] and 344 at 22° from the normal to the bc plane, with a harmonic mean of 58.1.", "Its free electrons move almost only along one direction. Such a metal often opens a gap by a Peierls distortion, which needs a larger cell or less symmetry than the relaxation allows.", "The remaining notes are on the crystal's structure and ground state.", "Started from a learned potential's guess instead, DFT relaxes the crystal into another form, with space group P2_1/m and 24.41 Å³ per atom, which is 18 meV per atom lower, and which the energy above the hull doesn't count."]}, "run_times": {"this_property": ["r²SCAN+rVV10 single point with band energies, 7 runs (20 atoms, 96 k-points): from 24 s (bands at 49 k-points) to 2.0 min (bands at 819 k-points) on 16 vCPUs (Intel Xeon), summing to 7.5 min.", "BoltzTraP2, band interpolation and Boltzmann transport, 4 runs (20 atoms, 8 bands): from 2 s (49 irreducible k-points) to 4 s (819 irreducible k-points) on 4 vCPUs (AMD EPYC), summing to 11 s.", "Together these used 2.0 vCPU-hours."]}}